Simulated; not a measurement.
{"formula": "Ag2MgSbS4", "space_group": "I-4", "property": "band gap", "method": {"name": "HSE06, without phonons or spin–orbit coupling", "program": "dft", "known_error": "In our tests HSE06 left no gap in two magnets that are measured to have one of about 1 eV or more."}, "notes": ["The calculation keeps the crystal's symmetry, so it could miss a gap that needs orbitals or charges to order, or atoms to pair."], "caution": "The crystal's structure or ground state is in some doubt; see the notes after the results.", "structure": {"cell": {"a": 5.848, "c": 11.333}, "sites": [["Ag", "2a", 0, 0, 0], ["Ag", "2c", 0, 0.5, 0.25], ["Mg", "2b", 0, 0, 0.5], ["Sb", "2d", 0, 0.5, 0.75], ["S", "8g", 0.2414, 0.245, 0.6222]], "relaxed_in": "r²SCAN+rVV10", "starting_structure": "a calculated one from the Alexandria database"}, "values": {"band_gap_eV": 0.0, "sizes_of_the_largest_moments_within_atomic_spheres_μB": {"S": 0.15}}, "ground_state": {"method": "r²SCAN+rVV10", "program": "dft", "energy_above_hull_meV_per_atom": 136, "band_gap_eV": 0.0, "band_gap_with_spin_orbit_eV": 0.0, "magnetic_order": "ferromagnetic", "kind_of_order_is_decided_in_this_method": false}, "notes_on_the_results": {"notes": ["The valence and conduction bands overlap, by at least 0.03 eV.", "It isn't counted as a half-metal in HSE06: the majority spin has a gap of 1.73 eV, but the Fermi level lies at or beyond its lower edge.", "The remaining notes are on the crystal's structure and ground state.", "The magnetic order is undecided, since no order with opposed spins was tried. DFT often gives a metal weak moments that the real one lacks, so this one's may not be real."]}, "run_times": {"this_property": ["HSE06 single point with band energies (8 atoms, 75 k-points, bands at 6 k-points, spin-polarised): 33 s on 16 vCPUs (AMD EPYC).", "PBEsol+U single point (8 atoms, 16 k-points, spin-polarised): 11 s on 4 vCPUs (Intel Xeon).", "HSE06 single point (8 atoms, 75 k-points, spin-polarised): 23 s on 16 vCPUs (AMD EPYC).", "Together these used 16 vCPU-minutes."]}}